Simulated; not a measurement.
{"title": "N₂H₄(g) → NH₂* + NH₂*, at two top atoms that face each other across a trough (bare Al and bare N) on AlN(10-10)", "sort": "dissociative adsorption", "process": "epitaxy on AlN from the vapour, or its doping, pretreatment or contamination", "equation": "N₂H₄(g) → NH₂* + NH₂*", "surface": "AlN(10-10): the unreconstructed m-plane. It is clean. The site is two top atoms that face each other across a trough (Al and N), which are bare. In the equation, * marks a group on the surface.", "molecules": ["hydrazine"], "series": [{"series": "dissociative adsorption, as the reaction changes (crystal: AlN; face: (10-10); cover of the other sites: none; at two top atoms that face each other across a trough (bare Al and bare N))", "what_changes": "the reaction", "here": "N₂H₄(g) → NH₂* + NH₂*"}, {"series": "dissociative adsorption, as the crystal changes (reaction: N₂H₄(g) → NH₂* + NH₂*; face: (10-10); cover of the other sites: none; site: two top atoms that face each other across a trough)", "what_changes": "the crystal", "here": "AlN, at two top atoms that face each other across a trough (bare Al and bare N)"}, {"series": "dissociative adsorption, as the site changes (reaction: N₂H₄(g) → NH₂* + NH₂*; crystal: AlN; face: (10-10); cover of the other sites: none)", "what_changes": "the site", "here": "at two top atoms that face each other across a trough (bare Al and bare N)"}], "method": {"slab": "The slab has 6 atomic layers, and was built at the bulk's r²SCAN+rVV10 lattice constants. Its lowest two layers are held, as is the underside's ending of H. The top's reconstruction and cover were chosen, and weren't tested against others. For this record DFT relaxed all but the 48 held atoms of the slab's 112 (Al₄₈N₄₈H₁₆), in a periodic cell of 12.42 by 9.95 Å at 90° (1.23 nm²) that is 22.5 Å high. Any DFT that went into making the slab beforehand, as for its lattice constants, was done in our DFT code, another plane-wave PAW code.", "dft": "Plane-wave PAW DFT in VASP 6.6.1, with a cutoff of 500 eV, a 2×2 mesh of k-points shifted from Γ by 0.5 and 0.5 of a step, Gaussian smearing of 0.02 eV and a dipole correction. Each gas is one molecule in a box, at the same cutoff. The PAW datasets are VASP's Al, H_GW and N_GW_new, whose projectors are applied in real space on slabs. Structures were converged on r²SCAN+rVV10's own forces, to 0.03 eV/Å unless a doubt says otherwise, by our optimiser, in which a learned potential only chooses the next point. Each energy is then a single point from a fresh start, with its total moment held at a whole number. Where a closed shell on a slab had orbitals that polarise easily, or a narrow gap, a start with opposed moments was tried too, and a triplet if that won, if the gap was narrow or, in r²SCAN+rVV10, if one atom had filled and empty levels close together. A molecule with a small gap was tried at other total moments. Other methods began from r²SCAN+rVV10's moments, and on a slab kept an open shell's total. The lowest state is given, and that search can miss a lower one. The values in HSE06-D3(BJ), rev-vdW-DF2 and RPBE are such single points on r²SCAN+rVV10's structures, and not those methods' own minima or saddles. RPBE has no dispersion term, so can put a state that dispersion binds, as it does a large adsorbed molecule, far too high. Short launches in RPBE start each run, seed its spins, and print the charges of r²SCAN+rVV10's orbitals, which they then hold still. Their energies and forces, of which VASP can warn, aren't used.", "search": "Paths were searched with the potential PET-MAD (PET-MAD-S 1.6, learned from r²SCAN without spin), with D3(BJ) added. From 2 choices of reacting atoms it relaxed 99 poses with the bonds half made, tried to climb from 6 of them to saddles, and drove the bonds from 10 other starts, and found 14 paths, repeats included. The choices were of these sorts: NH₂ goes to the Al atom and NH₂ to the N atom; NH₂ goes to the N atom and NH₂ to the Al atom. 3 of the lowest paths were then tried in DFT. The record gives one that runs downhill from the gas if there is one, and otherwise the lowest, preferring those without side reactions. Each saddle has a negative curvature in DFT, and was followed down on both sides. A lower path, or another reaction altogether, may exist. Any barrier between the gas and the path's start wasn't searched for in DFT.", "zero_point_terms": "They are harmonic, from the vibrations of 14 atoms at and around the reacting bonds, with all the others held. Each is for r²SCAN+rVV10's own states, and needn't suit a method whose value is between others. DFT's are from central differences of 0.03 Å, which soften the turning of an X–H, so that a free H₂'s or HF's reads up to about 200i cm⁻¹. "}, "known_errors": ["This sort of step missed our check against measurements. Against 3 measured activation energies of hydrides' and HCl's sticking on Si(001) and Ge(001), with zero-point terms added and the lowest of our mechanisms for each, r²SCAN+rVV10 was off by 0.33 eV on average (98% of their mean size), and too low in each. On the same structures the error was 0.26 eV (77%) in HSE06-D3(BJ), 0.21 eV (62%) in rev-vdW-DF2, 0.19 eV (57%) in RPBE. An apparent activation energy of sticking is only a rough measure of the saddle's energy from the gas. These checks, and any counts of repeated searches, are from calculations in our DFT code, another code. On our DFT code's structures for 81 cases, VASP's barriers and energies differed from that code's by a mean 0.016 eV in r²SCAN+rVV10 (1.4% of their mean size), by 0.009 eV or less in HSE06-D3(BJ) and RPBE (under 1%), and by 0.031 eV in rev-vdW-DF2 (3%). In the 38 quickest of 64 cases that were repeated whole, r²SCAN+rVV10's values differed by a median 0.013 eV (1%). But three of those searches ended with another path or site, and had values up to fourfold, or 1.5 eV, apart.", "In 94 random steps of this kind, a second search with two to four times the tries found a path more than 0.1 eV lower, or one with no barrier, in 6, where barriers averaged 1.0 eV. Six slower ones hadn't ended, and neither search can find a mechanism that wasn't among its routes.", "In our DFT code, a finer k-mesh moved barriers and reaction energies by under 0.01 eV on average (under 1%), and by 0.17 eV at most.", "Energies are electronic ones, extrapolated to no smearing, with no zero-point, thermal or entropy terms and no spin–orbit coupling. They hold for this slab and coverage, and the slab's size wasn't varied for this case."], "doubts": ["Some of these results are doubtful; see the notes after them."], "reacting_bonds": {"site_and_mechanism": "NH₂ goes to the Al atom and NH₂ to the N atom", "bonds_to_form": ["N113–Al2", "N114–N14"], "bonds_to_break": ["N113–N114"]}, "outcome": "One saddle was found on the path.", "values": [{"quantity": "barrier", "definition": "The energy of the saddle less that of the path's start.", "eV": {"r²SCAN+rVV10": 2.56, "HSE06-D3(BJ)": 2.92, "rev-vdW-DF2": 2.38, "RPBE": 2.28}, "agreement": "The slab's 3 methods with dispersion span 0.54 eV, or 21% of r²SCAN+rVV10's value.", "zero_point_term_to_add_eV": {"r²SCAN+rVV10": -0.16}}, {"quantity": "saddle's energy from the gas", "definition": "The energy of the saddle less that of the reactants apart. It's negative where the saddle lies below the gas's level.", "eV": {"r²SCAN+rVV10": -0.2, "HSE06-D3(BJ)": 0.22, "rev-vdW-DF2": -0.24, "RPBE": 0.47}, "agreement": "The slab's 3 methods with dispersion disagree on the sign, and span 0.46 eV, or 230% of r²SCAN+rVV10's value. RPBE, without dispersion, has the opposite sign to r²SCAN+rVV10.", "zero_point_term_to_add_eV": {"r²SCAN+rVV10": -0.08}}, {"quantity": "reverse barrier", "definition": "The energy of the saddle less that of the path's end.", "eV": {"r²SCAN+rVV10": 2.07, "HSE06-D3(BJ)": 2.39, "rev-vdW-DF2": 1.96, "RPBE": 1.9}, "agreement": "The slab's 3 methods with dispersion span 0.43 eV, or 21% of r²SCAN+rVV10's value.", "zero_point_term_to_add_eV": {"r²SCAN+rVV10": -0.11}}, {"quantity": "adsorption energy", "definition": "The energy of the path's start less that of the reactants apart. It's negative where the gas binds, before it reacts. Only places near the reacting sites were searched.", "eV": {"r²SCAN+rVV10": -2.77, "HSE06-D3(BJ)": -2.7, "rev-vdW-DF2": -2.62, "RPBE": -1.81}, "agreement": "The slab's 3 methods with dispersion agree on the sign, and span 0.15 eV, or 5% of r²SCAN+rVV10's value. RPBE, without dispersion, has the same sign as r²SCAN+rVV10.", "zero_point_term_to_add_eV": {"r²SCAN+rVV10": 0.07}}, {"quantity": "reaction energy", "definition": "The energy of the path's end less that of the reactants apart. It's negative where the step releases energy. The product is the minimum in which this path ends, and may not be the lowest.", "eV": {"r²SCAN+rVV10": -2.27, "HSE06-D3(BJ)": -2.16, "rev-vdW-DF2": -2.2, "RPBE": -1.43}, "agreement": "The slab's 3 methods with dispersion agree on the sign, and span 0.11 eV, or 5% of r²SCAN+rVV10's value. RPBE, without dispersion, has the same sign as r²SCAN+rVV10.", "zero_point_term_to_add_eV": {"r²SCAN+rVV10": 0.03}}, {"quantity": "reaction energy to the lowest product found"}], "rate_constants": {"about": "log₁₀ of rates in s⁻¹ over one saddle at one site, by harmonic transition-state theory. Each takes its method's energies, and r²SCAN+rVV10's quantum vibrations of the atoms that the zero-point terms cover, with those under 50 cm⁻¹ raised to that. The spread is that of the methods with dispersion. It isn't the whole error, since tunnelling, other paths, anharmonic motion and the other atoms' entropy are left out. None is given where a barrier is too low for the theory, or from a molecule that the method binds by under 3kT. They haven't been checked against measurements, and aren't rates of growth or etching.", "tables": [{"of": "From the gas over the saddle. It's for a free site and an ideal gas at 1 Torr, and holds while adsorbed molecules mostly desorb again. None is given where they would mostly fill the site.", "rates": [{"celsius": 1100, "log10_per_second": {"r²SCAN+rVV10": 3.5, "HSE06-D3(BJ)": 2.0, "rev-vdW-DF2": 3.7, "RPBE": 1.1}, "spread_in_decades": 1.7}, {"celsius": 1350, "log10_per_second": {"r²SCAN+rVV10": 3.6, "HSE06-D3(BJ)": 2.2, "rev-vdW-DF2": 3.7, "RPBE": 1.4}, "spread_in_decades": 1.5}, {"celsius": 1600, "log10_per_second": {"r²SCAN+rVV10": 3.6, "HSE06-D3(BJ)": 2.4, "rev-vdW-DF2": 3.7, "RPBE": 1.8}, "spread_in_decades": 1.3}]}, {"of": "From the path's start over the saddle. The molecule can desorb instead, so this doesn't rank gases by how readily they react.", "rates": [{"celsius": 1100, "log10_per_second": {"r²SCAN+rVV10": 6.0, "HSE06-D3(BJ)": 4.6, "rev-vdW-DF2": 6.6, "RPBE": 7.0}, "spread_in_decades": 2.0}, {"celsius": 1350, "log10_per_second": {"r²SCAN+rVV10": 7.4, "HSE06-D3(BJ)": 6.3, "rev-vdW-DF2": 8.0, "RPBE": 8.3}, "spread_in_decades": 1.7}, {"celsius": 1600, "log10_per_second": {"r²SCAN+rVV10": 8.5, "HSE06-D3(BJ)": 7.5, "rev-vdW-DF2": 9.0, "RPBE": 9.2}, "spread_in_decades": 1.5}]}, {"of": "Backwards from the path's end over the saddle.", "rates": [{"celsius": 1100, "log10_per_second": {"r²SCAN+rVV10": 6.8, "HSE06-D3(BJ)": 5.7, "rev-vdW-DF2": 7.2, "RPBE": 7.4}, "spread_in_decades": 1.5}, {"celsius": 1350, "log10_per_second": {"r²SCAN+rVV10": 8.0, "HSE06-D3(BJ)": 7.0, "rev-vdW-DF2": 8.3, "RPBE": 8.5}, "spread_in_decades": 1.3}, {"celsius": 1600, "log10_per_second": {"r²SCAN+rVV10": 8.8, "HSE06-D3(BJ)": 8.0, "rev-vdW-DF2": 9.1, "RPBE": 9.3}, "spread_in_decades": 1.1}]}]}, "notes": ["HSE06-D3(BJ)'s exact exchange is on VASP's coarser grid (PRECFOCK = Fast). "], "states": {"about": "All of these are r²SCAN+rVV10's, unless a key names another method. An atom's number is its place in the cell, and a bonded neighbour is any atom within about 1.3 times the sum of the covalent radii, which at a saddle can be a mere contact. Energies count from the surface before the step, with any arriving gas far away. An imaginary wavenumber is from DFT's curvature along a direction that the optimiser's model gave, so its size is roughly a lower limit. Stiff vibrations are the harmonic ones above 1300 cm⁻¹, of the atoms around the reacting bonds alone. A slab's gap and edges are those of the whole thin slab at its k-points, surface states and underside included, so they aren't the material's own. Those points omit Γ, so they can overstate even the slab's gap, and serve only to compare states. Where a molecule has no bound empty level, its LUMO is a state of its box. The dipole is the whole cell's, and is positive where its positive end is on top. Bader's charges are from VASP's smooth valence density, in basins that critic2 found, and in tests lay up to 0.23 e from those of our DFT code (about 6% of Si's, and 10% of H's). ", "in_order": [{"state": "the surface before the step", "is": "a minimum", "bonded_neighbours_Å": {"Al2": "N6 1.76, N22 1.84, N23 1.84", "N14": "Al10 1.76, Al18 1.83, Al19 1.83"}, "bader_charges_e": {"Al2": 2.33, "N14": -2.32}, "gap_eV": {"r²SCAN+rVV10": 3.42, "HSE06-D3(BJ)": 4.16}, "band_edges_from_the_vacuum_eV": {"r²SCAN+rVV10": {"highest_filled": -5.83, "lowest_empty": -2.42}, "HSE06-D3(BJ)": {"highest_filled": -6.33, "lowest_empty": -2.16}}, "dipole_e_Å": 0.96}, {"state": "the arriving gas", "is": "a molecule of N₂H₄", "lengths_Å": {"N113–N114": 1.44}, "stiff_vibrations_per_cm": [1331, 1667, 1681, 3417, 3431, 3526, 3533], "bonded_neighbours_Å": {"N113": "H117 1.01, H118 1.02, N114 1.44", "N114": "H115 1.01, H116 1.02, N113 1.44"}, "bader_charges_e": {"N113": -0.81, "N114": -0.8}, "homo_lumo_gap_eV": {"r²SCAN+rVV10": 5.73, "HSE06-D3(BJ)": 6.29}}, {"state": "the path's start", "is": "a minimum", "energy_eV": -2.77, "lengths_Å": {"N113–Al2": 2.95, "N114–N14": 2.85, "N113–N114": 1.49}, "stiff_vibrations_per_cm": [1319, 1427, 1622, 1636, 2664, 2758, 3475, 3495], "bonded_neighbours_Å": {"Al2": "N6 1.79, N23 1.87, N22 1.89, N114 2.08", "N14": "Al10 1.78, Al18 1.86, Al19 1.86", "N113": "H117 1.02, H118 1.07, N114 1.49, Al3 2.07", "N114": "H116 1.02, H115 1.06, N113 1.49, Al2 2.08"}, "bader_charges_e": {"Al2": 2.39, "N14": -2.31, "N113": -1.03, "N114": -1.04, "sum over the atoms from the gas": -0.09}, "gap_eV": {"r²SCAN+rVV10": 3.03, "HSE06-D3(BJ)": 3.76}, "dipole_e_Å": 1.68, "other_bonds_since_the_reactants": "Al2–N114 and Al3–N113 formed"}, {"state": "the saddle", "is": "a saddle", "energy_eV": -0.2, "lengths_Å": {"N113–Al2": 1.96, "N114–N14": 2.03, "N113–N114": 1.97}, "angles_deg": {"N114–N113–Al2": 67, "N113–N114–N14": 162}, "imaginary_wavenumber_per_cm": 362, "stiff_vibrations_per_cm": [1509, 1540, 3408, 3468, 3522, 3572], "bonded_neighbours_Å": {"Al2": "N6 1.84, N113 1.96, N23 1.96, N22 1.96, N114 2.16", "N14": "Al10 1.80, Al18 1.87, Al19 1.87", "N113": "H118 1.01, H117 1.01, Al2 1.96", "N114": "H115 1.02, H116 1.02, Al2 2.16"}, "bader_charges_e": {"Al2": 2.44, "N14": -2.0, "N113": -1.29, "N114": -0.91, "sum over the atoms from the gas": -0.41}, "gap_eV": {"r²SCAN+rVV10": 2.45, "HSE06-D3(BJ)": 3.19}, "dipole_e_Å": 1.47}, {"state": "the path's end", "is": "a minimum", "energy_eV": -2.27, "lengths_Å": {"N113–Al2": 2.11, "N114–N14": 1.48, "N113–N114": 2.89}, "stiff_vibrations_per_cm": [1549, 1606, 3348, 3443, 3455, 3540], "bonded_neighbours_Å": {"Al2": "N6 1.85, N22 1.88, N23 2.04, N113 2.11, N114 2.48", "N14": "N114 1.48, Al10 1.87, Al19 1.94, Al18 1.97", "N113": "H118 1.01, H117 1.02, Al1 1.96, Al2 2.11", "N114": "H116 1.02, H115 1.02, N14 1.48, Al2 2.48"}, "bader_charges_e": {"Al2": 2.4, "N14": -1.57, "N113": -1.65, "N114": -0.9, "sum over the atoms from the gas": -0.87}, "gap_eV": {"r²SCAN+rVV10": 2.2, "HSE06-D3(BJ)": 2.95}, "dipole_e_Å": 1.45, "other_bonds_since_the_reactants": "Al1–N113 and Al2–N114 formed"}]}, "structures": {"about": "Positions in Å of the reacting groups and the atoms that hold them, with the vacuum along +z. The slab is periodic in its plane, so two bonded atoms may be printed a cell apart. The minima and saddles are r²SCAN+rVV10's.", "the path's start": "Al1 1.57 2.60 13.52; Al2 4.73 2.56 13.66; Al3 7.69 2.56 13.66; N6 4.67 4.35 13.73; Al10 4.66 -2.39 13.50; N14 4.69 -0.62 13.76; Al18 3.11 -0.04 12.97; Al19 6.21 -0.04 12.85; N22 3.14 1.86 12.93; N23 6.21 1.85 12.77; N113 6.96 1.59 15.34; N114 5.48 1.60 15.35; H115 5.15 0.62 15.12; H116 5.16 1.87 16.28; H117 7.29 1.82 16.28; H118 7.27 0.61 15.08", "the saddle": "Al1 1.56 2.59 13.50; Al2 4.66 2.58 13.93; Al3 7.75 2.59 13.50; N6 4.66 4.40 13.66; Al10 4.66 -2.55 13.51; N14 4.66 -0.75 13.67; Al18 3.09 -0.04 12.92; Al19 6.22 -0.04 12.92; N22 3.14 1.86 12.93; N23 6.18 1.86 12.93; N113 4.66 2.51 15.88; N114 4.65 0.73 15.05; H115 5.47 0.36 15.54; H116 3.84 0.36 15.54; H117 3.84 2.68 16.46; H118 5.48 2.67 16.45", "the path's end": "Al1 1.69 2.60 13.78; Al2 4.45 2.50 13.90; Al3 7.73 2.60 13.53; N6 4.64 4.33 13.74; Al10 4.66 -2.48 13.52; N14 4.66 -0.62 13.73; Al18 3.02 -0.01 12.83; Al19 6.28 0.01 12.86; N22 3.10 1.83 12.77; N23 6.14 1.87 12.95; N113 2.89 2.47 15.32; N114 4.70 0.25 14.92; H115 5.55 0.04 15.45; H116 3.91 0.01 15.52; H117 2.81 3.34 15.85; H118 2.82 1.72 15.99"}, "notes_on_the_results": {"doubts": ["In the lowest product the surface's own Al10–N14 parted too. The equation doesn't show that, and its energy includes it."]}, "run_times": ["relaxations with the learned potential PET-MAD and D3(BJ) (112 atoms): 27 s on 8 vCPUs (Intel Xeon).", "search for the step's paths with the learned potential PET-MAD and D3(BJ) (118 atoms): 2,654 s on 16 vCPUs (AMD EPYC).", "r²SCAN+rVV10 relaxation in VASP, with the learned potential PET-MAD choosing the steps, 4 runs (112 to 118 atoms): 474 to 902 s each on 32 vCPUs (AMD EPYC).", "r²SCAN+rVV10 single point in VASP, after a rough start in RPBE, 7 runs (112 to 118 atoms): 240 to 590 s each on 32 vCPUs (AMD EPYC, Intel Xeon).", "r²SCAN+rVV10 relaxation of a molecule in VASP, with the learned potential PET-MAD choosing the steps (6 atoms): 156 s on 8 vCPUs (AMD EPYC).", "r²SCAN+rVV10 single point of a molecule in VASP, after a rough start in RPBE (6 atoms): 120 s on 8 vCPUs (AMD EPYC).", "r²SCAN+rVV10 search for saddles and their ends in VASP, with the learned potential PET-MAD choosing the steps (118 atoms): 6,912 s on 32 vCPUs (AMD EPYC).", "rev-vdW-DF2 single point of a molecule in VASP, after a rough start in RPBE (6 atoms): 33 s on 8 vCPUs (AMD EPYC).", "RPBE single point of a molecule in VASP, after a rough start in RPBE (6 atoms): 25 s on 8 vCPUs (AMD EPYC).", "HSE06-D3(BJ) single point of a molecule in VASP, after a rough start in RPBE (6 atoms): 34 s on 8 vCPUs (AMD EPYC).", "rev-vdW-DF2 single point in VASP, after a rough start in RPBE, 5 runs (112 to 118 atoms): 235 to 778 s each on 16 vCPUs (AMD EPYC, Intel Xeon).", "RPBE single point in VASP, after a rough start in RPBE, 5 runs (112 to 118 atoms): 219 to 584 s each on 16 vCPUs (AMD EPYC, Intel Xeon).", "HSE06-D3(BJ) single point in VASP, after a rough start in RPBE, 5 runs (112 to 118 atoms): 1,436 to 5,840 s each on 32 vCPUs (AMD EPYC).", "r²SCAN+rVV10 force constants by finite differences in VASP, 4 runs (112 to 118 atoms): 4,103 to 9,461 s each on 32 vCPUs (AMD EPYC, Intel Xeon).", "r²SCAN+rVV10 force constants by finite differences in VASP (6 atoms): 893 s on 8 vCPUs (AMD EPYC).", "search for the lowest product with the learned potential PET-MAD and D3(BJ) (118 atoms): 437 s on 16 vCPUs (Intel Xeon)."]}